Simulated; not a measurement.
{"formula": "Er4RhIn", "space_group": "F-43m", "property": "orbital make-up of the electronic states", "method": {"name": "r²SCAN, with Löwdin's projections of the states", "program": "our DFT code", "known_error": "In our tests on 61 crystals, our DFT code and VASP agreed within 0.05 eV on a centre and 1 point on a share nine times in ten, but another choice of orbitals often changes a share by 10 to 60% of itself, and typically moves a centre by 0.1 eV, or by 0.3 for an early metal's d and 0.7 for a metal's p."}, "notes": ["Our DFT code projects the states on free atoms' orbitals, made orthogonal by Löwdin's method, and our own script averages over energy, so counts and shares are approximate.", "A shell's centre is the mean energy of the middle 80% of its filled states, over all its element's atoms, and its marks are the means around their 10% and 90% points. Its count includes its share of the bonds, so a formally empty shell has one too.", "Energies are from the Fermi level, and states are counted down to −12 eV, or −17 for Er 5d, In 5s and In 5p. A shell may have gaps between its marks, so its centre is a mean and needn't be a level. Weight in a distant band can pull a mark far out, and the centre too.", "Densities of states are of both spins, and are converged to about 5%, except beside narrow peaks and in dips. Those at the Fermi level are averaged over about 0.1 eV, so beside a steep edge they take in its tail.", "The rest of the states lies in shells that aren't named, such as most elements' outer s, or in no orbital, as between the atoms. Most metals' empty p shells aren't projected on, so their neighbours' counts and shares take in part of that weight.", "The d shell of Er is wide enough to take in part of the neighbours' states, so its weight in the filled states and at the Fermi level can be too high.", "These states are calculated without spin–orbit coupling, which would split In 5p.", "The remaining notes are on the crystal's structure and ground state.", "Er is calculated as trivalent, with its 4f electrons held in the core, so their moment and levels are left out. Its PAW file is pslibrary's, regenerated with an added f projector that was set by agreement with VASP."], "values": {"filled_shells": {"Er 5d": {"electrons_per_atom": 2.0, "centre_eV": -1.72, "lower_mark_eV": -3.7, "upper_mark_eV": -0.3}, "Rh 4d": {"electrons_per_atom": 8.4, "centre_eV": -2.81, "lower_mark_eV": -3.4, "upper_mark_eV": -1.9}, "In 5s": {"electrons_per_atom": 1.1, "centre_eV": -5.9, "lower_mark_eV": -7.9, "upper_mark_eV": -2.9}, "In 5p": {"electrons_per_atom": 2.4, "centre_eV": -2.29, "lower_mark_eV": -5.6, "upper_mark_eV": -0.5}}, "states_at_the_fermi_level_per_eV_per_atom": 0.42, "mean_states_per_eV_per_atom_in_ranges_from_the_fermi_level": {"−1.5 to 0 eV": 0.68, "−0.3 to 0 eV": 0.5, "0 to 0.3 eV": 0.73, "0 to 1.5 eV": 0.82}, "shares_at_the_fermi_level_percent": {"Er 5d": 74, "In 5p": 8, "Rh 4d": 5, "the rest": 13}, "states_at_the_fermi_level_per_eV_per_atom_of_its_element": {"Er 5d": 0.46, "Rh 4d": 0.12, "In 5s": 0.007, "In 5p": 0.2}}, "structure": {"cell": {"a": 13.449}, "sites": [["Er", "16e", 0.0992, 0.0992, 0.0992], ["Er", "24f", 0.3114, 0, 0], ["Er", "24g", 0.5606, 0.25, 0.25], ["Rh", "16e", 0.8922, 0.8922, 0.8922], ["In", "16e", 0.3331, 0.3331, 0.3331]], "relaxed_in": "r²SCAN", "starting_structure": "a calculated one from the Materials Project"}, "ground_state": {"method": "r²SCAN", "program": "our DFT code", "energy_above_hull_meV_per_atom": 0, "magnetic_order_without_4f_moments": "none"}, "notes_on_the_results": {"notes": ["Within 1.5 eV of the Fermi level the density of states, per eV and atom and averaged over about 0.1 eV, is highest (1.09) at +0.95 eV. It stays above half of that from +0.08 to +1.13 eV. Within 1.5 eV of the Fermi level it is lowest (0.39) at −1.20 eV."]}, "run_times": {"this_property": ["Our DFT code, r²SCAN single point with density of states (24 atoms, 5×5×5 k-mesh, 9×9×9 k-mesh for the density of states): 97 s on 16 vCPUs (AMD EPYC)."]}}